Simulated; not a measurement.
{"formula": "Bi2In2Se5", "space_group": "P-3m1", "property": "phonon spectrum", "method": {"name": "harmonic phonons by finite displacements in r²SCAN+rVV10", "program": "Our DFT code for the forces and phonopy 4.13 for the interpolation, with our own scripts for the force constants and sums", "known_error": "In our tests of r²SCAN, 11 of 136 crystals with a measured structure had an imaginary mode, and in 7 crystals whose lowest mode was at 20i to 73i cm⁻¹, VASP's lay within 9 cm⁻¹ of it."}, "notes": ["The force constants are from frozen waves at 4 distinct wavevectors, on a superlattice that is at least 8 Å across.", "The electrons are smeared by 0.15 eV, which weakens any anomaly that comes from the Fermi surface.", "The zone's boundary is listed only where a wave doubles the cell.", "In a metal an imaginary mode can depend on the functional: in our test on a compound without moments, one of about 70i cm⁻¹ in r²SCAN was a real 75 in PBEsol.", "The k-points can move a metal's low modes far: in our tests a denser mesh raised one by half in one metal, and made a large imaginary one real in another.", "The dispersion's lines are in the reciprocal axes of the conventional cell, and run from Γ up to the wave that doubles the primitive cell. A point with * is interpolated, which is least sure for the lowest branches, and can make a real mode imaginary. On a superlattice under 10 Å across, a low mode with * can be off by half or more, as one was in our test of HfVGe.", "A negative frequency is an imaginary one.", "The vibrations are calculated without spin–orbit coupling, which can shift them with such heavy atoms."], "caution": "Some of these results are doubtful; see the notes after them.", "values": {"has_imaginary_modes": true, "most_imaginary_frequency_cm-1": -37, "most_imaginary_at": "Γ", "highest_frequency_cm-1": 174, "optical_frequencies_at_gamma_cm-1": [-37, 25, 25, 43, 44, 44, 64, 64, 77, 82, 82, 93, 93, 113, 126, 126, 130, 134, 134, 137, 137, 150, 170, 174], "frequencies_at_zone_boundary_cm-1": {"L": [-14, 45, 46, 48, 48, 60, 65, 71, 74, 74, 76, 91, 93, 97, 99, 110, 114, 117, 127, 130, 132, 135, 139, 143, 150, 158, 161], "M": [12, 46, 47, 47, 49, 61, 64, 70, 74, 74, 76, 91, 93, 98, 102, 109, 113, 118, 128, 129, 130, 136, 137, 146, 148, 159, 160], "A": [14, 14, 15, 20, 20, 21, 34, 45, 45, 62, 62, 81, 87, 87, 89, 89, 108, 126, 126, 134, 134, 135, 138, 138, 147, 173, 173]}, "dispersion_cm-1": {"(ζ, 0, 0)": {"ζ = 0": [-37, 0, 0, 0, 25, 25, 43, 44, 44, 64, 64, 77, 82, 82, 93, 93, 113, 126, 126, 130, 134, 134, 137, 137, 150, 170, 174], "ζ = 1/4*": [26, 39, 39, 43, 50, 54, 56, 61, 66, 73, 79, 94, 96, 103, 103, 108, 112, 118, 121, 125, 129, 131, 133, 134, 138, 159, 162], "ζ = 1/2": [12, 46, 47, 47, 49, 61, 64, 70, 74, 74, 76, 91, 93, 98, 102, 109, 113, 118, 128, 129, 130, 136, 137, 146, 148, 159, 160]}, "(ζ, ζ, 0)": {"ζ = 0": [-37, 0, 0, 0, 25, 25, 43, 44, 44, 64, 64, 77, 82, 82, 93, 93, 113, 126, 126, 130, 134, 134, 137, 137, 150, 170, 174], "ζ = 1/3*": [38, 46, 52, 52, 69, 69, 75, 75, 76, 89, 89, 101, 106, 106, 107, 114, 114, 120, 123, 125, 125, 134, 135, 136, 136, 147, 147], "ζ = 1/2": [12, 46, 47, 47, 49, 61, 64, 70, 74, 74, 76, 91, 93, 98, 102, 109, 113, 118, 128, 129, 130, 136, 137, 146, 148, 159, 160]}, "(0, 0, ζ)": {"ζ = 0": [-37, 0, 0, 0, 25, 25, 43, 44, 44, 64, 64, 77, 82, 82, 93, 93, 113, 126, 126, 130, 134, 134, 137, 137, 150, 170, 174], "ζ = 1/4*": [-24, 8, 8, 13, 23, 23, 39, 44, 44, 63, 63, 79, 84, 84, 91, 91, 111, 126, 126, 132, 134, 134, 137, 137, 149, 171, 174], "ζ = 1/2": [14, 14, 15, 20, 20, 21, 34, 45, 45, 62, 62, 81, 87, 87, 89, 89, 108, 126, 126, 134, 134, 135, 138, 138, 147, 173, 173]}}, "density_of_states": {"bin_width_cm-1": 10, "percent_of_modes": [0, 1, 2, 4, 8, 6, 8, 8, 4, 6, 11, 7, 13, 11, 4, 5, 2, 0], "percent_imaginary": 0.1}, "mean_frequency_cm-1": null, "zero_point_energy_meV_per_atom": null, "vibrational_entropy_J_per_K_mol_atoms": null, "isochoric_heat_capacity_J_per_K_mol_atoms": null}, "structure": {"cell": {"a": 4.157, "c": 16.326}, "sites": [["Bi", "2c", 0, 0, 0.322], ["In", "2d", "1/3", "2/3", 0.1005], ["Se", "1a", 0, 0, 0], ["Se", "2d", "1/3", "2/3", 0.4157], ["Se", "2d", "1/3", "2/3", 0.799]], "relaxed_in": "r²SCAN+rVV10", "starting_structure": "a calculated one from the Alexandria database"}, "ground_state": {"method": "r²SCAN+rVV10", "program": "our DFT code", "energy_above_hull_meV_per_atom": 59, "magnetic_order": "none"}, "notes_on_the_results": {"notes": ["The imaginary modes weren't calculated again with more k-points, although too few can make one where the bands are steep.", "There are imaginary modes at 2 of the 4 wavevectors that were calculated. The lowest calculated mode is 37i cm⁻¹ at Γ. It has 93% of its kinetic energy on Se, and moves the atoms mostly along c. Se moves furthest. So the crystal, as calculated, would distort at 0 K, unless zero-point motion prevents it. Heat can make such a structure stable, which harmonic phonons can't show.", "The sums over the modes don't count as values, since they need every mode to be real. With every imaginary mode, which is 0.1% of all, taken as a real one of the same size, the sums over the zone give a mean frequency of 96 cm⁻¹, a zero-point energy of 17.9 meV per atom, and at 298 K an entropy of 46.9 and a heat capacity of 24.4 J/(K·mol of atoms).", "It's calculated as a metal, without LO–TO splitting, so if the real crystal has a gap, the top of each band of modes may be too low.", "The remaining notes are on the crystal's structure and ground state.", "Spin–orbit coupling takes the ground state's density of states at the Fermi level from 0.16 to 0.22 per eV per atom."]}, "run_times": {"this_property": ["Our DFT code, r²SCAN+rVV10 single point (9 atoms, 288 k-points): 25 s on 4 vCPUs (AMD EPYC).", "Our DFT code, r²SCAN+rVV10 single point, 36 runs: from 23 s (9 atoms, 288 k-points) to 1.7 min (18 atoms, 144 k-points) on 16 vCPUs, summing to 31 min.", "phonopy, phonon spectrum and thermal properties from given force constants (9 atoms): 2 s on 4 vCPUs (AMD EPYC).", "phonopy, phonon density of states from given force constants (9 atoms): 2 s on 4 vCPUs (AMD EPYC).", "phonopy, phonon dispersion from given force constants (9 atoms): 1 s on 4 vCPUs (AMD EPYC).", "Together these used 8.2 vCPU-hours."]}}